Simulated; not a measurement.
{"formula": "ZrNi3Zn2", "space_group": "P-3m1", "property": "orbital make-up of the electronic states", "method": {"name": "r²SCAN, with Löwdin's projections of the states", "program": "our DFT code", "known_error": "In our tests on 61 crystals, our DFT code and VASP agreed within 0.05 eV on a centre and 1 point on a share nine times in ten, but another choice of orbitals often changes a share by 10 to 60% of itself, and typically moves a centre by 0.1 eV, or by 0.3 for an early metal's d and 0.7 for a metal's p."}, "notes": ["Our DFT code projects the states on free atoms' orbitals, made orthogonal by Löwdin's method, and our own script averages over energy, so counts and shares are approximate.", "A shell's centre is the mean energy of the middle 80% of its filled states, over all its element's atoms, and its marks are the means around their 10% and 90% points. Its count includes its share of the bonds, so a formally empty shell has one too.", "In our tests against measurement (in arXiv:1505.05245 and arXiv:2007.11150), r²SCAN put the d states of Zn and Cd 1.6 to 3.2 eV too high.", "Energies are from the Fermi level, and states are counted down to −12 eV, or −17 for Zr 4d and Zn 3d. A shell may have gaps between its marks, so its centre is a mean and needn't be a level. Weight in a distant band can pull a mark far out, and the centre too.", "Densities of states are of both spins, and are converged to about 5%, except beside narrow peaks and in dips. Those at the Fermi level are averaged over about 0.1 eV, so beside a steep edge they take in its tail.", "The rest of the states lies in shells that aren't named, such as most elements' outer s, or in no orbital, as between the atoms. Most metals' empty p shells aren't projected on, so their neighbours' counts and shares take in part of that weight."], "caution": "The crystal's structure or ground state is in some doubt; see the notes after the results.", "structure": {"cell": {"a": 4.187, "c": 10.384}, "sites": [["Zr", "2d", "1/3", "2/3", 0.1731], ["Ni", "2c", 0, 0, 0.2702], ["Ni", "2d", "1/3", "2/3", 0.4236], ["Ni", "2d", "1/3", "2/3", 0.9207], ["Zn", "1a", 0, 0, 0], ["Zn", "1b", 0, 0, 0.5], ["Zn", "2d", "1/3", "2/3", 0.6619]], "relaxed_in": "r²SCAN", "starting_structure": "a guess, made by putting other elements into a known structure and scaling its cell"}, "values": {"filled_shells": {"Zr 4d": {"electrons_per_atom": 3.5, "centre_eV": -2.82, "lower_mark_eV": -5.6, "upper_mark_eV": -0.6}, "Ni 3d": {"electrons_per_atom": 8.9, "centre_eV": -2.02, "lower_mark_eV": -3.3, "upper_mark_eV": -1.0}, "Zn 3d": {"electrons_per_atom": 10.0, "centre_eV": -7.3, "lower_mark_eV": -7.6, "upper_mark_eV": -6.9}}, "states_at_the_fermi_level_per_eV_per_atom": 0.53, "mean_states_per_eV_per_atom_in_ranges_from_the_fermi_level": {"−1.5 to 0 eV": 0.93, "−0.3 to 0 eV": 0.65, "0 to 0.3 eV": 0.55, "0 to 1.5 eV": 0.47}, "shares_at_the_fermi_level_percent": {"Ni 3d": 49, "Zr 4d": 24, "Zn 3d": 1, "the rest": 27}, "states_at_the_fermi_level_per_eV_per_atom_of_its_element": {"Zr 4d": 0.76, "Ni 3d": 0.52, "Zn 3d": 0.011}}, "ground_state": {"method": "r²SCAN", "program": "our DFT code", "energy_above_hull_meV_per_atom": 61, "magnetic_order": "ferrimagnetic", "kind_of_order_is_decided_in_this_method": false}, "notes_on_the_results": {"notes": ["Within 1.5 eV of the Fermi level the density of states, per eV and atom and averaged over about 0.1 eV, is highest (2.36) at the lower end of that range. Within 1.5 eV of the Fermi level it is lowest (0.35) at −0.65 eV.", "The remaining notes are on the crystal's structure and ground state.", "DFT often gives a metal weak moments that the real one lacks, so this one's may not be real."]}, "run_times": {"this_property": ["Our DFT code, r²SCAN single point with density of states (12 atoms, 400 k-points, 2,268-point k-mesh for the density of states, spin-polarised): 33 s on 16 vCPUs (AMD EPYC)."]}}